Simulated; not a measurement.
{"molecule": "CF3SH", "what": "The cross section and rate for the ionisation of trifluoromethanethiol by electrons, with its polarisability, in the gas", "formula": "CHF3S", "smiles": "FC(F)(F)S", "about": "Each species is calculated as one molecule in vacuum, in its lowest form found. Molecules are chosen to fill series, and some have never been made.", "series": ["The ions of the trifluoromethyl compounds CF3X, in the gas"], "method": {"structure": "The lowest form found of the neutral, a singlet, from starts that the learned potential OrbMol-v2 proposed. It was relaxed in ωB97X-D3(BJ), in PySCF.", "cross_section": "The binary-encounter-Bethe (BEB) model of Kim and Rudd (Phys. Rev. A 50, 3954), a formula with no fitted constant, on the binding and kinetic energies of Hartree–Fock orbitals from PySCF 2.15.1. Those are in def2-TZVP. The level with the largest share (95%) of the orbital that ωB97X-D3(BJ)'s ion lacks is moved to ωB97M-V's vertical ionisation energy, as is any that lies above that, and the others keep Hartree–Fock's energies, which are often too deep. The rates depend strongly on those levels, so they're rougher than the peak. It's the total over all the ions that a collision gives, but leaves out excitation followed by autoionisation. Orbitals of like energies are listed together. Atoms beyond Ne have that basis uncontracted, and SBKJC core potentials, after Huo and Kim (Chem. Phys. Lett. 319, 576). Ionisation from those cores is left out.", "on_G₀W₀'s_levels": "The same sum, on ωB97X-D3(BJ)'s orbitals in that basis, with their binding energies from PySCF's G₀W₀ (density-fitted, by analytic continuation), and with no level moved. Each estimates a band of the photoelectron spectrum, without spin–orbit coupling, though beyond about 20 eV a real band often breaks up into satellites. Levels that DFT puts deeper than 40 eV only keep DFT's energies, and are marked so. A level's make-up is Löwdin's, in the free atoms' orbitals.", "dipole_and_polarisability": "ωB97M-V without its VV10 term, in PySCF, with all electrons in x2c-TZVPPall and diffuse functions. The polarisability is the electronic part alone, from the dipole in small static fields."}, "checks_against_measurements": ["On 13 measured peak cross sections of main-group molecules (etchants, CO2 and halides of Si, Ga, Ge and Sn), BEB on Hartree–Fock's levels is off by a mean of 1.54 Å² (20.6%), and it misses the limits that were set beforehand (20% in values, 50% in their differences, and 85% of those with the right sign). Its mean signed error is -9.8%, and its largest is 3.71 Å². Its differences between related molecules are 38% off, and 10 of the 11 that are clearly not zero have the right sign. On those 13, BEB on G₀W₀'s levels is off by 22.7%, and misses the limits too. On 7 more (alcohols, oxides of nitrogen and C2H2), which are too few to judge, the two are off by 12.5% and 20.6%, or 16.1% and 19.5% with a rough value for SiMe4.", "The rates, and the cross sections away from the peak, aren't checked.", "On 240 measured photoelectron bands up to 20 eV, of 50 small closed-shell molecules with no metal (matched in order), G₀W₀ is off by a mean of 0.24 eV (1.6%) and at most 1.0 eV, which passes the limit of 3% that was set beforehand. On 58 measured first bands of closed shells, many with heavy atoms, G₀W₀ is off by a mean of 0.15 eV (1.3%) and at most 0.5 eV, which passes the limit of 3% that was set beforehand. Radicals' aren't checked.", "On 16 measured polarisabilities (of hydrides, halides, three metallocenes and OsO4), ωB97M-V is off by a mean of 0.31 Å³ (3.6%), which passes the limit of 6% that was set beforehand, as do its trends. It had no case like this one, so this counts as unchecked."], "vertical_ionisation_energy_eV": {"ωB97M-V": 10.94, "PBE0-D3(BJ)": 10.83, "r²SCAN-D4": 10.73, "B2GP-PLYP-D3(BJ)": 10.9, "CCSD(T)": 11.0}, "Hartree–Fock_orbitals_[binding_eV,kinetic_eV,electrons]": [[11.4, 22.1, 2, "moved to the ionisation energy"], [14.3, 35.1, 2], [16.1, 42.6, 2], [18.0, 94.7, 2], [18.5, 90.4, 4], [19.7, 84.5, 4], [21.6, 59.2, 2], [22.8, 75.1, 4], [25.7, 66.0, 2], [29.3, 33.7, 2], [44.8, 105.1, 4], [47.4, 91.1, 2], [314.1, 436.6, 2], [717.0, 1013.4, 6]], "BEB_cross_section_Å²": {"12 eV": 0.137, "15 eV": 0.562, "20 eV": 1.55, "30 eV": 3.77, "50 eV": 6.2, "70 eV": 7.12, "100 eV": 7.42, "200 eV": 6.52, "500 eV": 4.17, "1000 eV": 2.63}, "its_peak": {"eV": 99, "Å²": 7.42}, "BEB_rate_coefficient_for_Maxwellian_electrons_m³_per_s": {"kT = 2 eV": {"value": 8.5e-17, "with_the_methods'_highest_and_lowest_ionisation_energies": [8.2e-17, 9.6e-17]}, "kT = 3 eV": {"value": 8e-16, "with_the_methods'_highest_and_lowest_ionisation_energies": [7.8e-16, 8.6e-16]}, "kT = 5 eV": {"value": 6e-15, "with_the_methods'_highest_and_lowest_ionisation_energies": [5.9e-15, 6.3e-15]}, "kT = 10 eV": {"value": 3.8e-14, "with_the_methods'_highest_and_lowest_ionisation_energies": [3.7e-14, 3.8e-14]}}, "on_G₀W₀'s_levels": {"G₀W₀_levels_[binding_eV,kinetic_eV,electrons,make-up]": [[11.0, 24.4, 2, "93% S 3p"], [13.6, 46.3, 2, "52% S 3p, 30% F 2p"], [15.1, 53.0, 2, "42% F 2p, 31% S 3p"], [15.6, 96.7, 2, "100% F 2p"], [16.2, 90.7, 2, "97% F 2p"], [16.4, 79.2, 2, "83% F 2p"], [17.3, 84.4, 4, "98% F 2p"], [19.4, 52.6, 2, "48% F 2p"], [20.7, 76.4, 4, "72% F 2p"], [23.1, 73.0, 2, "53% F 2p"], [25.3, 29.3, 2, "46% S 3s"], [38.7, 105.5, 4, "82% F 2s"], [41.3, 89.3, 2, "68% F 2s, 21% C 2s"], [287.4, 436.0, 2, "100% C 1s", "DFT's"], [675.1, 1012.8, 6, "100% F 1s", "DFT's"]], "BEB_cross_section_Å²": {"12 eV": 0.122, "15 eV": 0.561, "20 eV": 1.85, "30 eV": 4.48, "50 eV": 7.18, "70 eV": 8.17, "100 eV": 8.46, "200 eV": 7.38, "500 eV": 4.7, "1000 eV": 2.95}, "its_peak": {"eV": 97, "Å²": 8.46}, "BEB_rate_coefficient_for_Maxwellian_electrons_m³_per_s": {"kT = 2 eV": 8.8e-17, "kT = 3 eV": 8.7e-16, "kT = 5 eV": 6.9e-15, "kT = 10 eV": 4.4e-14}, "agreement": "Its first level, at 10.99 eV, is within 1% of ωB97M-V's vertical ionisation energy. Its peak is 14% above that on Hartree–Fock's levels, and its rate at kT = 3 eV is 9% above theirs."}, "in_ωB97M-V": {"dipole_moment_D": 1.53, "mean_polarisability_Å³": 5.65}, "atoms_in_ωB97X-D3(BJ)_Å": "F 0.000 0.000 0.000; C 0.087 -1.242 0.491; F -0.350 -1.220 1.758; F -0.756 -2.022 -0.199; S 1.801 -1.783 0.358; H 1.548 -2.978 0.908", "run_times": ["ωB97X-D3(BJ) relaxations of a neutral species, with its vibrations, and its single points in four functionals and with spin–orbit coupling, and its ions at that structure, its Hartree–Fock orbitals and its dipole in small fields, in PySCF (6 atoms): 227 s on 4 vCPUs (Intel Xeon).", "ωB97X-D3(BJ) single points of a neutral and its cation, with the neutral's Hartree–Fock orbitals and G0W0 levels, in PySCF (6 atoms): 25 s on 4 vCPUs (AMD EPYC)."]}